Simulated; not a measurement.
{"formula": "C15H17N3O4", "space_group": "P-1", "property": "effective masses", "method": {"name": "r²SCAN+rVV10 without spin–orbit coupling or phonons, as the bare bands' conductivity masses, averaged over each edge's carriers at 300 K", "program": "The DFT code and BoltzTraP2 26.3.1"}, "notes": ["A carrier's mass is the harmonic mean over directions.", "The distance to the next band is the least at one k-point, among the states within 0.1 eV of the edge.", "A density-of-states mass gives the effective density of states at 300 K, and can lie under the conductivity mass where a band isn't parabolic.", "Values are capped at 50 mₑ. A heavier mass is only rough, and the interpolation's noise can make it far too light.", "Coordinates of k are in the reciprocal axes of the conventional cell.", "The remaining notes are on the crystal's structure and ground state.", "In a crystal of molecules, the gap in r²SCAN+rVV10 was typically 35 to 45% narrower than by G₀W₀ in our tests."], "structure": {"cell": {"a": 4.835, "b": 10.979, "c": 13.434, "alpha": 94.09, "beta": 89.06, "gamma": 97.84}, "sites": [["C", "2i", 0.0207, 0.3497, 0.3978], ["C", "2i", 0.027, 0.1304, 0.3962], ["C", "2i", 0.0415, 0.3864, 0.1383], ["C", "2i", 0.0724, 0.769, 0.6416], ["C", "2i", 0.1022, 0.7503, 0.2999], ["C", "2i", 0.1956, 0.7482, 0.9884], ["C", "2i", 0.2141, 0.3674, 0.4745], ["C", "2i", 0.2231, 0.1486, 0.4717], ["C", "2i", 0.2261, 0.8631, 0.0418], ["C", "2i", 0.3256, 0.79, 0.3722], ["C", "2i", 0.3225, 0.2678, 0.5118], ["C", "2i", 0.3184, 0.0785, 0.1617], ["C", "2i", 0.4271, 0.8798, 0.1156], ["C", "2i", 0.4638, 0.7075, 0.412], ["C", "2i", 0.472, 0.3165, 0.919], ["H", "2i", 0.0442, 0.9622, 0.6351], ["H", "2i", 0.0537, 0.5712, 0.6316], ["H", "2i", 0.0959, 0.4593, 0.0876], ["H", "2i", 0.1432, 0.5965, 0.818], ["H", "2i", 0.0964, 0.9312, 0.0256], ["H", "2i", 0.1779, 0.184, 0.7777], ["H", "2i", 0.0996, 0.0447, 0.1763], ["H", "2i", 0.2216, 0.7839, 0.7021], ["H", "2i", 0.2143, 0.3818, 0.1879], ["H", "2i", 0.1938, 0.3894, 0.8373], ["H", "2i", 0.2835, 0.4597, 0.5065], ["H", "2i", 0.3004, 0.0697, 0.5001], ["H", "2i", 0.3518, 0.4893, 0.935], ["H", "2i", 0.344, 0.1113, 0.087], ["H", "2i", 0.3668, 0.8881, 0.3922], ["H", "2i", 0.39, 0.1528, 0.2168], ["H", "2i", 0.4066, 0.6114, 0.3858], ["O", "2i", 0.0057, 0.7318, 0.9159], ["O", "2i", 0.022, 0.1569, 0.7267], ["O", "2i", 0.0353, 0.6426, 0.2679], ["O", "2i", 0.5108, 0.0163, 0.8263], ["N", "2i", 0.3269, 0.4054, 0.8965], ["N", "2i", 0.3427, 0.6586, 0.0054], ["N", "2i", 0.4213, 0.2083, 0.8643]], "relaxed_in": "r²SCAN+rVV10", "starting_structure": "a measured one from the Crystallography Open Database"}, "values": {"electron_mass_mₑ": 12, "electron_masses_by_direction_mₑ": {"along a": 4.4, "normal to the ac plane": "over 50", "at 2° from c": "over 50"}, "electron_density_of_states_mass_mₑ": 9.4, "effective_density_of_conduction_states_at_300_K_per_cm3": 7.3e+20, "conduction_bottom_at": "zone-boundary point k = (0, 0.5, 0)", "distance_to_the_next_conduction_band_eV": 0.0, "hole_mass_mₑ": 9.4, "hole_masses_by_direction_mₑ": {"along a": 3.7, "at 6° from the normal to the ac plane": 27, "at 2° from the normal to the ab plane": "over 50"}, "hole_density_of_states_mass_mₑ": 7.2, "effective_density_of_valence_states_at_300_K_per_cm3": 4.8e+20, "valence_top_at": "zone-boundary point k = (0.5, −0.5, 0.5)", "distance_to_the_next_valence_band_eV": 0.06}, "ground_state": {"method": "r²SCAN+rVV10", "program": "dft", "energy_above_hull_meV_per_atom": 193, "magnetic_order": "none"}, "notes_on_the_results": {"notes": ["Electrons, whose edge lies at the zone-boundary point k = (0, 0.5, 0): 4.42 mₑ along a, 51 normal to the ac plane and 82 at 2° from c, with a harmonic mean of 11.6. Their density-of-states mass, with all bands and valleys, is 9.43 mₑ. At the edge's own wavevector, the next band lies 0.02 eV higher. Among the states within 0.1 eV of the edge, that vertical distance falls to zero.", "Holes, whose edge lies at the zone-boundary point k = (0.5, −0.5, 0.5): 3.69 mₑ along a, 27.1 at 6° from the normal to the ac plane and 92 at 2° from the normal to the ab plane, with a harmonic mean of 9.42. Their density-of-states mass, with all bands and valleys, is 7.16 mₑ. At the edge's own wavevector, the next band lies 0.10 eV lower. Among the states within 0.1 eV of the edge, that vertical distance falls to about 0.06 eV.", "The remaining notes are on the crystal's structure and ground state.", "Its volume ends 9% smaller than in the measured structure from which it began. The calculation leaves out thermal and zero-point expansion."], "on_the_method": {"known_error": "We have no test on crystals of molecules or on bands as narrow as its electrons' and holes', whose masses depend strongly on the functional, and whose real carriers often hop as small polarons."}}, "run_times": {"this_property": ["r²SCAN+rVV10 single point with band energies, 5 runs (78 atoms, 16 k-points): from 15 s (bands at 1 k-point) to 78 s (bands at 258 k-points) on 16 vCPUs, summing to 4.0 min.", "BoltzTraP2, band interpolation and Boltzmann transport (78 atoms, 6 bands, 261 irreducible k-points): 2 s on 4 vCPUs (Intel Xeon).", "Together these used 64 vCPU-minutes."]}}